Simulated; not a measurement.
{"formula": "NiVSbO6", "space_group": "P-31c", "property": "orbital make-up of the electronic states", "method": {"name": "r²SCAN+U (U = 2.4 eV on Ni and 1 eV on V), with Löwdin's projections of the states", "program": "our DFT code", "known_error": "In our tests on eleven compounds of Cr to Ni, VASP's U, which acts on other orbitals than our DFT code's, gave the d states 1 to 9 points more of the valence edge, in one made the lowest empty state another band's, and moved the d states' centre up by up to 0.4 eV and the anion's p down by up to 0.6 in the five where those were compared, while another choice of orbitals often changes a share by 10 to 60% of itself."}, "notes": ["Our DFT code projects the states on free atoms' orbitals, made orthogonal by Löwdin's method, and our own script averages over energy, so counts and shares are approximate.", "A shell's centre is the mean energy of the middle 80% of its filled states, over all its element's atoms, and its marks are the means around their 10% and 90% points. Its count includes its share of the bonds, so a formally empty shell has one too.", "What a shell has below the lowest energy that is counted, as in the 2s bands of N, O and F, is left out, so its count can be short.", "Energies are from the valence-band top, and states are counted down to −12 eV, or −17 for Sb 5s. A shell may have gaps between its marks, so its centre is a mean and needn't be a level. Weight in a distant band can pull a mark far out, and the centre too.", "The U lowers the filled states of the shell that it acts on and raises the empty ones, so these figures depend on its size.", "The shares of the highest filled and the lowest empty state are means over any states that are degenerate with them. Those within 0.3 eV can differ, since a flatter band nearby can outweigh that state.", "The rest of the states lies in shells that aren't named, such as most elements' outer s, or in no orbital, as between the atoms. Most metals' empty p shells aren't projected on, so their neighbours' counts and shares take in part of that weight.", "These states are calculated without spin–orbit coupling, which would split Sb 5p.", "The remaining notes are on the crystal's structure and ground state.", "In our tests on oxides of divalent Mn or Ni, the gap in r²SCAN with a U was mostly too narrow, by up to 1.8 eV.", "r²SCAN+U can choose the wrong magnetic order, or give one to a crystal that really has none."], "values": {"filled_shells": {"Ni 3d": {"electrons_per_atom": 8.1, "centre_eV": -2.58, "lower_mark_eV": -5.0, "upper_mark_eV": -1.0}, "V 3d": {"electrons_per_atom": 2.8, "centre_eV": -3.71, "lower_mark_eV": -5.8, "upper_mark_eV": -1.4}, "Sb 5s": {"electrons_per_atom": 0.7, "centre_eV": -7.99, "lower_mark_eV": -8.2, "upper_mark_eV": -4.9}, "Sb 5p": {"electrons_per_atom": 1.0, "centre_eV": -4.9, "lower_mark_eV": -5.9, "upper_mark_eV": -2.4}, "O 2p": {"electrons_per_atom": 4.9, "centre_eV": -2.76, "lower_mark_eV": -5.6, "upper_mark_eV": -0.6}}, "shares_within_0.3_eV_of_the_valence_band_top_percent": {"O 2p": 87, "Ni 3d": 10, "V 3d": 1, "the rest": 1}, "shares_within_0.3_eV_of_the_conduction_band_bottom_percent": {"V 3d": 72, "O 2p": 19, "Sb 5s": 4, "Ni 3d": 1, "Sb 5p": 1, "the rest": 3}, "shares_of_the_highest_filled_state_percent": {"O 2p": 80, "Ni 3d": 19, "the rest": 1}, "shares_of_the_lowest_empty_state_percent": {"V 3d": 77, "O 2p": 15, "Sb 5s": 4, "Sb 5p": 1, "the rest": 3}}, "structure": {"cell": {"a": 5.021, "c": 8.791}, "sites": [["Ni", "2b", 0, 0, 0], ["V", "2c", "1/3", "2/3", 0.25], ["Sb", "2d", "2/3", "1/3", 0.25], ["O", "12i", 0.015, 0.3604, 0.1319]], "relaxed_in": "r²SCAN+U (U = 2.4 eV on Ni and 1 eV on V)", "starting_structure": "a calculated one from the Alexandria database"}, "ground_state": {"method": "r²SCAN+U", "program": "our DFT code", "energy_above_hull_meV_per_atom": 144, "magnetic_order": "antiferromagnetic"}, "run_times": {"this_property": ["Our DFT code, r²SCAN+U single point with density of states (36 atoms, 45 k-points, 539-point k-mesh for the density of states, spin-polarised): 4.6 min on 16 vCPUs (AMD EPYC)."]}}